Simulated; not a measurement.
{"formula": "Cs2Sc2Sb2O7", "space_group": "P-3m1", "property": "electric field gradients and quadrupole couplings", "method": {"name": "r²SCAN", "program": "dft", "known_error": "In our tests on 74 crystals, 83 quadrupole couplings of various elements lay typically 10% from the measured ones, and within 25% four times in five, though small ones can be far off."}, "notes": ["The gradients are for atoms at rest. Vzz is the tensor's principal value of largest size. A coupling is the size of eQVzz/h, for the isotope's tabulated quadrupole moment Q (Stone, IAEA, INDC(NDS)-0833, 2021). A site's number counts its element's sites in the structure's order.", "Spin–orbit coupling is left out, which can move the gradients at and beside Sb. In our tests it moved some heavy elements' by next to nothing, and Bi's in Bi₂Se₃ by over half.", "The remaining notes are on the crystal's structure and ground state.", "The gap in r²SCAN is typically 20 to 30% too narrow, by our tests."], "structure": {"cell": {"a": 6.16, "c": 8.994}, "sites": [["Cs", "2d", "1/3", "2/3", 0.4033], ["Sc", "2c", 0, 0, 0.211], ["Sb", "2d", "1/3", "2/3", 0.831], ["O", "1a", 0, 0, 0], ["O", "6i", 0.1775, 0.8225, 0.7169]], "relaxed_in": "r²SCAN", "starting_structure": "a calculated one from the Open Quantum Materials Database"}, "values": {"sites": {"Cs": {"Vzz_1e21_V_per_m2": 2.79, "asymmetry": 0.0, "isotope": "133Cs", "quadrupole_coupling_size_MHz": 0.232, "highest_NQR_line_MHz": 0.05}, "Sc": {"Vzz_1e21_V_per_m2": 0.064, "asymmetry": 0.0, "isotope": "45Sc", "quadrupole_coupling_size_MHz": 0.341, "highest_NQR_line_MHz": 0.073}, "Sb": {"Vzz_1e21_V_per_m2": -33.1, "asymmetry": 0.0, "Vzz_axis": "along c", "isotope": "121Sb", "quadrupole_coupling_size_MHz": 435, "highest_NQR_line_MHz": 130}, "O1": {"Vzz_1e21_V_per_m2": -1.79, "asymmetry": 0.0, "isotope": "17O", "quadrupole_coupling_size_MHz": 1.11, "highest_NQR_line_MHz": 0.332}, "O2": {"Vzz_1e21_V_per_m2": 6.96, "asymmetry": 0.18, "isotope": "17O", "quadrupole_coupling_size_MHz": 4.31, "highest_NQR_line_MHz": 1.28}}}, "ground_state": {"method": "r²SCAN", "program": "dft", "energy_above_hull_meV_per_atom": 61, "magnetic_order": "none"}, "notes_on_the_results": {"notes": ["By Löwdin's projections, Sb's p orbital along the axis of Vzz holds 0.95 electrons, and the two across it 0.54 each on average. These counts move charge from anions to cations, so they compare only between sites with like neighbours, and to about 0.03 electron. In our tests such counts followed large changes of a gradient, but not always those of about 10%."]}, "run_times": {"this_property": ["r²SCAN single point with electric field gradients (13 atoms, 144 k-points): 22 s on 4 vCPUs (Intel Xeon).", "r²SCAN single point (13 atoms, 144 k-points): 27 s on 4 vCPUs (Intel Xeon).", "Together these used 3.3 vCPU-minutes."]}}